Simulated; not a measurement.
{"formula": "TiIrIn", "space_group": "C2/m", "property": "plasma frequency and Fermi velocity", "method": {"name": "r²SCAN", "program": "The DFT code and BoltzTraP2 26.3.1", "known_error": "In our tests on 28 metals, its plasma frequencies missed the measured ones by 13% in the median and were mostly too high, most of all in the magnets Fe and FeSn, at 1.7 and 2.6 times the measured."}, "notes": ["BoltzTraP2 interpolated the bands from 3728 irreducible k-points. The sums over the Fermi surface are at 300 K, without spin–orbit coupling. The plasma frequency is Drude's, unscreened. All electrons are taken to have one mean free path λ, which isn't calculated. Correlations that make electrons heavier are left out."], "values": {"plasma_frequency_eV": 4.33, "rms_fermi_velocity_1e5_m_per_s": 4.81, "resistivity_times_mean_free_path_1e-16_ohm_m2": 14.0, "lowest_plasma_frequency_eV": 3.85, "highest_plasma_frequency_eV": 5.0, "resistivity_times_mean_free_path_along_best_axis_1e-16_ohm_m2": 10.9, "resistivity_times_mean_free_path_along_worst_axis_1e-16_ohm_m2": 16.9}, "structure": {"cell": {"a": 5.911, "b": 5.91, "c": 6.495, "beta": 95.44}, "sites": [["Ti", "4g", 0, 0.247, 0], ["Ir", "4i", 0.2646, 0, 0.2205], ["In", "4i", 0.2281, 0, 0.6414]], "relaxed_in": "r²SCAN", "starting_structure": "a calculated one from the Alexandria database"}, "ground_state": {"method": "r²SCAN", "program": "dft", "energy_above_hull_meV_per_atom": 79, "magnetic_order": "none"}, "notes_on_the_results": {"notes": ["The plasma frequency is 5.00 eV at 16° from [10−1], 4.07 along b and 3.85 at 21° from [101], with a root mean square of 4.33. On their own k-mesh, these sums have 0.58 states per eV and atom at the Fermi level.", "The resistivity times λ is 10.9 × 10⁻¹⁶ Ω m² at 12° from c, 15.9 along b and 16.9 at 12° from the normal to the bc plane, with a harmonic mean of 14.0."]}, "run_times": {"this_property": ["r²SCAN single point with band energies (6 atoms, 432 k-points, bands at 168 k-points): 48 s on 4 vCPUs (Intel Xeon).", "r²SCAN single point with band energies, 7 runs (6 atoms, 432 k-points): from 8 s (bands at 320 k-points) to 19 s (bands at 1,864 k-points) on 16 vCPUs (AMD EPYC), summing to 84 s.", "BoltzTraP2, band interpolation and Boltzmann transport, 3 runs (6 atoms, 5 bands): from 6 s (168 irreducible k-points) to 10 s (1,278 irreducible k-points) on 4 vCPUs (AMD EPYC), summing to 23 s.", "BoltzTraP2, band interpolation and Boltzmann transport (6 atoms, 5 bands, 3,728 irreducible k-points): 29 s on 32 vCPUs (AMD EPYC).", "Together these used 43 vCPU-minutes."]}}